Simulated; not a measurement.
{"formula": "NiPd3Ga4", "space_group": "R3", "property": "plasma frequency and Fermi velocity", "method": {"name": "r²SCAN", "program": "The DFT code and BoltzTraP2 26.3.1", "known_error": "In our tests on 28 metals, its plasma frequencies missed the measured ones by 13% in the median and were mostly too high, most of all in the magnets Fe and FeSn, at 1.7 and 2.6 times the measured."}, "notes": ["BoltzTraP2 interpolated the bands from 342 irreducible k-points. The sums over the Fermi surface are at 300 K, without spin–orbit coupling. The plasma frequency is Drude's, unscreened. All electrons are taken to have one mean free path λ, which isn't calculated. Correlations that make electrons heavier are left out."], "values": {"plasma_frequency_eV": 4.13, "rms_fermi_velocity_1e5_m_per_s": 5.72, "resistivity_times_mean_free_path_1e-16_ohm_m2": 17.2, "lowest_plasma_frequency_eV": 4.06, "highest_plasma_frequency_eV": 4.27, "resistivity_times_mean_free_path_along_best_axis_1e-16_ohm_m2": 16.4, "resistivity_times_mean_free_path_along_worst_axis_1e-16_ohm_m2": 17.6}, "structure": {"cell": {"a": 6.884, "c": 8.288}, "sites": [["Ni", "3a", 0, 0, 0], ["Pd", "9b", 0.0215, 0.2609, 0.4765], ["Ga", "3a", 0, 0, 0.7076], ["Ga", "9b", 0.1037, 0.7149, 0.9039]], "relaxed_in": "r²SCAN", "starting_structure": "a calculated one from the Open Quantum Materials Database"}, "ground_state": {"method": "r²SCAN", "program": "dft", "energy_above_hull_meV_per_atom": 27, "magnetic_order": "none"}, "notes_on_the_results": {"notes": ["The plasma frequency is 4.06 eV in the ab plane and 4.27 along c, with a root mean square of 4.13. On their own k-mesh, these sums have 0.28 states per eV and atom at the Fermi level.", "The resistivity times λ is 17.6 × 10⁻¹⁶ Ω m² in the ab plane and 16.4 along c, with a harmonic mean of 17.2."]}, "run_times": {"this_property": ["r²SCAN single point with band energies (8 atoms, 432 k-points, bands at 120 k-points): 30 s on 4 vCPUs (AMD EPYC).", "r²SCAN single point with band energies, 2 runs (8 atoms, 432 k-points): 18 s (bands at 320 k-points) and 20 s (bands at 342 k-points) on 16 vCPUs (AMD EPYC).", "BoltzTraP2, band interpolation and Boltzmann transport, 2 runs (8 atoms, 4 bands): 5 s (120 irreducible k-points) and 6 s (342 irreducible k-points) on 4 vCPUs (AMD EPYC).", "Together these used 13 vCPU-minutes."]}}